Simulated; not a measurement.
{"formula": "Ba5Si8O21", "space_group": "C2/c", "property": "point defect", "of": {"defect": "Si vacancy", "site": ["Si", "8f", 0.1651, 0.4393, 0.209]}, "method": {"name": "r²SCAN supercell at one k-point, searched from several starting structures in PBEsol, corrected for its size, and set against HSE06's band edges", "program": "VASP 6.6.1, with our DFT code for the band edges and the permittivity, and pydefect 0.10.1 for the correction"}, "notes": ["Only the nearest neighbours are listed, so longer bonds may be left out. An element's sites are numbered in the order in which the structure lists them.", "The remaining notes are on the crystal's structure and ground state.", "The gap in r²SCAN is typically 20 to 30% too narrow, by our tests."], "caution": "Some of these results are doubtful; see the notes after them.", "structure": {"cell": {"a": 32.902, "b": 4.706, "c": 13.919, "beta": 98.02}, "sites": [["Ba", "4a", 0, 0, 0], ["Ba", "8f", 0.1119, 0.4835, 0.4445], ["Ba", "8f", 0.2181, 0.02, 0.8836], ["Si", "8f", 0.0494, 0.0774, 0.777], ["Si", "8f", 0.0714, 0.4271, 0.1608], ["Si", "8f", 0.1651, 0.4393, 0.209], ["Si", "8f", 0.193, 0.0592, 0.6012], ["O", "4e", 0, 0.9452, 0.25], ["O", "8f", 0.0435, 0.5032, 0.0624], ["O", "8f", 0.0627, 0.4083, 0.7598], ["O", "8f", 0.0649, 0.0086, 0.3859], ["O", "8f", 0.0676, 0.0921, 0.1896], ["O", "8f", 0.1194, 0.4802, 0.1466], ["O", "8f", 0.1599, -0.0234, 0.0062], ["O", "8f", 0.1677, 0.5139, 0.3204], ["O", "8f", 0.18, 0.1109, 0.1971], ["O", "8f", 0.1957, 0.3882, 0.6458], ["O", "8f", 0.2388, -0.0089, 0.581]], "relaxed_in": "r²SCAN", "starting_structure": "a measured one from the Crystallography Open Database"}, "values": {"stable_charges": null, "transition_levels": null, "formation_energy_with_fermi_level_at_valence_band_top_eV": null, "formation_energy_with_fermi_level_in_mid_gap_eV": null}, "ground_state": {"method": "r²SCAN", "program": "our DFT code", "energy_above_hull_meV_per_atom": 4, "magnetic_order": "none"}, "notes_on_the_results": {"notes": ["By its imaginary polar vibration the perfect crystal would distort at 0 K, and these numbers are for the undistorted form.", "Charges from +2 to −4 were calculated, in a supercell of 136 atoms whose images lie 9.4 Å apart. There, at one mean-value k-point, away from Γ, VASP relaxed 192 defect structures with PBEsol, and then, with r²SCAN, the best at each charge that the defect held. A relaxation stops, often at its first step in the second functional, once it is predicted to gain under 4 meV more in the first or 8 meV in the second, and that gain is counted. One that runs out of steps may have up to 50 meV left. The size correction (after Kumagai and Oba) uses a static permittivity taken as 8.4 to 10.1 by axis. In our DFT code's perturbation theory with r²SCAN a polar vibration is imaginary, at 58i cm⁻¹, so the crystal has no static permittivity of its own, and that vibration is taken as real and very soft. Each of three sites of Si had its own search through the charges. The numbers here are for the site Si3, on which the defect costs least in PBEsol at a charge of −4. Of the four sites that Si has, only three were calculated.", "The band edges are HSE06's, by our DFT code, 6.3 eV apart. Aligned by the mean electrostatic potential, HSE06's valence-band top lies 0.80 eV below r²SCAN's, and its conduction-band bottom 0.31 eV above r²SCAN's, whose gap is 5.19 eV with the supercell's settings. Unless it is said below, a deep level stays put while those edges move, so its depth changes by that edge's shift.", "The defect's levels aren't settled, since at a charge of −2 the whole cell rearranged. Started from the same rearrangement, the perfect supercell falls by 0.12 eV in PBEsol, so at the search's rough settings the crystal itself isn't stable.", "The study goes on without counting those runs of the defect, so none of the numbers below is settled. Started from the distortion around one of the defect's states, the perfect supercell falls by 0.12 eV in PBEsol, and each state's energy may hold a gain of that kind. As the Fermi level rises through the gap, the defect's charge goes from +2 to +1, then 0, then −1, then −3, then −4. (+2/+1) lies 0.22 eV above the valence-band top and 6.07 eV below the conduction-band bottom. (+1/0) lies 1.86 eV above the valence-band top and 4.43 eV below the conduction-band bottom. (0/−1) lies 2.29 eV above the valence-band top and 4.00 eV below the conduction-band bottom. (−1/−3) lies 3.62 eV above the valence-band top and 2.68 eV below the conduction-band bottom. It takes more than one electron at once, but there the charge −2 lies 0.09 eV higher, so near that a negative U isn't shown. (−3/−4) lies 3.96 eV above the valence-band top and 2.34 eV below the conduction-band bottom.", "At a charge of −4, one O atom nearby moves 1.9 Å away from the site, and then has 1 Si at 1.59 Å, while one other O atom moves 1.8 Å away from the site. At a charge of −3, with one unpaired electron and 95% of the atoms' spin on one O, one O atom nearby moves 1.8 Å away from the site, and then has 1 Si at 1.59 Å, while one other O atom moves 1.8 Å away from the site. At a charge of −1, with one unpaired electron and 97% of the atoms' spin on two O, one O atom nearby moves 3.7 Å, into the empty site, and then has 1 O at 1.34 Å. At a charge of 0, one O atom nearby moves 3.2 Å, into the empty site, and then has 2 O at 1.40 to 1.56 Å. At a charge of +1, with one unpaired electron and 78% of the atoms' spin on two O, one O atom nearby moves 3.1 Å, into the empty site, and then has 2 O at 1.30 to 1.46 Å, while 2 other O atoms move 1.6 to 1.7 Å towards the site.", "Formation energy, not settled: 4.25 eV with the Fermi level in mid-gap (3.01 eV at the valence-band top and −6.60 eV at the conduction-band bottom), under the conditions of growth that favour the defect most, with a chemical potential, counted from the element at 0 K, of −6.99 eV for Si, in equilibrium with O₂ gas at 1000 K and 1 bar, solid Ba₂Si₃O₈ from the Materials Project and solid BaSi₂O₅ from the Materials Project. Under the conditions that favour it least, it costs 6.99 eV more. Where the energy is below zero, the defect would form until it had moved the Fermi level. These energies put the crystal 4 meV per atom above its competing phases of other formulas, which is within the functional's error, so it is taken as level with them, which narrows the chemical potentials' range or fixes them.", "At a charge of −3 the defect can capture a hole from the valence-band top, which frees 3.53 eV. Its luminescence isn't settled, since its levels aren't, so these numbers are only for information. The atoms then rearrange, by 15.5 amu^½ Å in mass-weighted distance, and give 2.81 eV to phonons, so the emission peaks at 0.71 eV. Of that relaxation, 0.32 eV is the correction for the cell's size, mostly for the ions' polarisation beyond it. The motion and its forces are only those within the cell. An atom moves by 1.5 Å or more, so that distance is too long if a like site lies nearer. By the forces that set off that motion, the phonons' mean energy is 20 meV, and so the Huang–Rhys factor is 138. That makes the band 0.56 eV wide at half its height in the cold, and 0.92 eV at 300 K. The two states' parabolas cross 0.05 eV up, which is the classical barrier to capture without light. Any error in HSE06's gap passes into these energies. This capture is at the level (−2/−3), 3.53 eV above the valence-band top and 2.77 eV below the conduction-band bottom. That isn't among the levels above, since the state at a charge of −2 misses being stable by 0.09 eV where it comes nearest. In that state, one O atom nearby moves 1.1 Å, and then has 1 O at 1.48 Å, while 4 other O atoms move 0.6 to 1.0 Å.", "At a charge of +2, 0 and −2 at least one starting structure didn't settle, or rearranged the whole cell, and is left out. At a charge of −2 or above, the vacancy's holes can bond the anions around it in many ways. So further starting structures brought those anions together, or moved one towards the empty site. The most promising new structures, if any, were also relaxed in r²SCAN, and count where it finds them clearly lower. A still lower one isn't ruled out. That near the valence-band top, and at so high a charge, (+2/+1) may not lie in the gap at all, given the error of the correction for the cell's size.", "The levels on the other sites are only for information, and are from r²SCAN's energies, counted from HSE06's valence-band top. On Si2 it costs 0.69 eV more in mid-gap, and has (+1/0) at 1.53 eV; (0/−1) at 2.55 eV; (−1/−2) at 2.79 eV; (−2/−3) at 3.65 eV; (−3/−4) at 4.33 eV, though that isn't settled. On Si4 it costs 0.10 eV more in mid-gap, and has (+2/+1) at 0.81 eV; (+1/0) at 1.68 eV; (0/−1) at 2.51 eV; (−1/−2) at 3.48 eV; (−2/−4) at 4.39 eV, though that isn't settled. On Si2 the levels aren't settled, since at a charge of −4 a run didn't finish or didn't settle. On Si4 the levels aren't settled, since at a charge of +2 and −2 a run didn't finish or didn't settle. So a lower state on another site may have been missed.", "These further numbers aren't settled. Another state at a charge of −2 isn't counted, since the whole cell rearranged. If it is counted, then by r²SCAN's own states, at +2, +1, 0, −1, −2, −3 and −4, (−1/−2) lies 2.98 eV below the conduction-band bottom, and (−2/−3) lies 2.38 eV below the conduction-band bottom. A rearranged cell's energy may include the 0.12 eV that the perfect supercell gains too."], "on_the_method": {"known_error": "This sort of defect wasn't checked systematically, but donors' levels deeper than 0.1 eV were 0.4 eV from measured ones on average, and anion vacancies' 0.6 eV; formation energies were 0.5 eV off for Schottky and Frenkel pairs, nearly all in halides, and a like calculation of neutral oxygen vacancies was 0.8 eV off."}}, "run_times": {"this_property": ["Our DFT code, r²SCAN single point (68 atoms, 10 k-points): 42 s on 4 vCPUs (Intel Xeon Platinum 8488C).", "Our DFT code, HSE06 single point with band energies (68 atoms, 10 k-points, bands at 4 k-points): 84 min on 32 vCPUs (Intel Xeon).", "Our DFT code, r²SCAN single point with band energies (68 atoms, 36 k-points, bands at 4 k-points): 24 s on 16 vCPUs (AMD EPYC).", "Our DFT code, r²SCAN DFPT Γ-point phonons, permittivity and Born charges with their ground state (68 atoms, 10 k-points, further k-points of its own for the field's response): 7.9 min on 16 vCPUs (AMD EPYC).", "pydefect, finite-size charge corrections, 154 runs: 2 to 6 s each on 4 vCPUs, summing to 8.1 min.", "Its runs, timed or not, include those on the perfect crystal, and any on an element, but not those behind its hull of competing phases."]}}